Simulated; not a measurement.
{"formula": "Ca5YS6", "space_group": "C2/m", "property": "plasma frequency and Fermi velocity", "method": {"name": "r²SCAN", "program": "The DFT code and BoltzTraP2 26.3.1", "known_error": "In our tests on 28 metals, its plasma frequencies missed the measured ones by 13% in the median and were mostly too high, most of all in the magnets Fe and FeSn, at 1.7 and 2.6 times the measured."}, "notes": ["BoltzTraP2 interpolated the bands from 644 irreducible k-points. The sums over the Fermi surface are at 300 K, without spin–orbit coupling. The plasma frequency is Drude's, unscreened. All electrons are taken to have one mean free path λ, which isn't calculated. Correlations that make electrons heavier are left out."], "structure": {"cell": {"a": 6.924, "b": 11.99, "c": 6.921, "beta": 109.47}, "sites": [["Ca", "2a", 0, 0, 0], ["Ca", "4g", 0, 0.3319, 0], ["Ca", "4h", 0, 0.1665, 0.5], ["Y", "2d", 0, 0.5, 0.5], ["S", "4i", 0.2548, 0, 0.747], ["S", "8j", 0.2461, 0.3361, 0.7467]], "relaxed_in": "r²SCAN", "starting_structure": "a calculated one from the Alexandria database"}, "values": {"plasma_frequency_eV": 2.91, "rms_fermi_velocity_1e5_m_per_s": 6.08, "resistivity_times_mean_free_path_1e-16_ohm_m2": 36.0, "lowest_plasma_frequency_eV": 2.8, "highest_plasma_frequency_eV": 3.07, "resistivity_times_mean_free_path_along_best_axis_1e-16_ohm_m2": 32.6, "resistivity_times_mean_free_path_along_worst_axis_1e-16_ohm_m2": 38.6}, "ground_state": {"method": "r²SCAN", "program": "dft", "energy_above_hull_meV_per_atom": 13, "magnetic_order": "none"}, "notes_on_the_results": {"notes": ["The plasma frequency is 3.07 eV at 11° from [101], 2.85 along b and 2.80 at 11° from [10−1], with a root mean square of 2.91. On their own k-mesh, these sums have 0.20 states per eV and atom at the Fermi level.", "The resistivity times λ is 32.6 × 10⁻¹⁶ Ω m² at 14° from [101], 37.3 along b and 38.6 at 14° from [10−1], with a harmonic mean of 36.0.", "The remaining notes are on the crystal's structure and ground state.", "The ground state's Fermi level lies about 0.7 eV above a gap of about 2.5 eV, with 1 electron between them for every 12 atoms."]}, "run_times": {"this_property": ["r²SCAN single point with band energies, 5 runs (12 atoms, 192 k-points): from 14 s (bands at 94 k-points) to 23 s (bands at 644 k-points) on 16 vCPUs (AMD EPYC), summing to 88 s.", "BoltzTraP2, band interpolation and Boltzmann transport, 3 runs (12 atoms, 3 bands): from 4 s (644 irreducible k-points) to 5 s (251 irreducible k-points) on 4 vCPUs, summing to 14 s.", "Together these used 24 vCPU-minutes."]}}